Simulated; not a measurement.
{"formula": "CsRbMoO4", "space_group": "P2_1/m", "property": "spin–orbit splittings at the band edges", "method": {"name": "r²SCAN with spin–orbit coupling", "program": "dft", "known_error": "In our tests on 11 semiconductors with no atom heavier than tellurium, r²SCAN's split-off energies were typically 5% under the measured ones (in Carrier and Wei, arXiv:cond-mat/0403409), while its gaps are usually too narrow, and its spin splittings have had only one test against measurement (Sakano et al., arXiv:1205.3005)."}, "notes": ["The bands, and so the gap, were made self-consistent with spin–orbit coupling, with no atom moved.", "The crystal has an inversion, which with time reversal keeps every level twofold, so no band's spins are split.", "Coordinates of k are in the reciprocal axes of the conventional cell.", "The remaining notes are on the crystal's structure and ground state.", "In a wide-gap oxide of Ti, V, Nb, Ta, Mo or W, the gap in r²SCAN is typically 0 to 15% below the measured edge of absorption, by our tests."], "values": {"r²SCAN_gap_without_the_coupling_eV": 5.03, "r²SCAN_gap_with_the_coupling_eV": 5.03, "valence_top_at": "zone-boundary point k = (0.5, 0, −0.5)", "conduction_bottom_at": "zone-boundary point k = (0.5, 0, 0)", "valence_spin_splitting_meV": 0, "valence_spin_splitting_coefficient_α_eV_Å": 0, "conduction_spin_splitting_meV": 0, "conduction_spin_splitting_coefficient_α_eV_Å": 0}, "structure": {"cell": {"a": 5.749, "b": 6.367, "c": 8.507, "beta": 104.69}, "sites": [["Cs", "2e", 0.1525, 0.25, 0.1163], ["Rb", "2e", 0.7919, 0.25, 0.4697], ["Mo", "2e", 0.4068, 0.25, 0.7392], ["O", "2e", 0.3105, 0.25, 0.5219], ["O", "2e", 0.725, 0.25, 0.7944], ["O", "4f", 0.2925, 0.0216, 0.8102]], "relaxed_in": "r²SCAN", "starting_structure": "a calculated one from the Alexandria database"}, "ground_state": {"method": "r²SCAN", "program": "dft", "energy_above_hull_meV_per_atom": 26, "magnetic_order": "none"}, "notes_on_the_results": {"notes": ["Without the coupling, neither edge is a threefold level that lies clear of the other bands, so no split-off energy is given."]}, "run_times": {"this_property": ["r²SCAN+SOC single point with band energies (14 atoms, 30 k-points, with a search for the band edges over many further k-points): 15 s on 16 vCPUs (Intel Xeon)."]}}